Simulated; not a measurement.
{"formula": "Nb2V3Mo2", "space_group": "R-3m", "property": "orbital make-up of the electronic states", "method": {"name": "r²SCAN, with Löwdin's projections of the states", "program": "our DFT code", "known_error": "In our tests on 61 crystals, our DFT code and VASP agreed within 0.05 eV on a centre and 1 point on a share nine times in ten, but another choice of orbitals often changes a share by 10 to 60% of itself, and typically moves a centre by 0.1 eV, or by 0.3 for an early metal's d and 0.7 for a metal's p."}, "notes": ["Our DFT code projects the states on free atoms' orbitals, made orthogonal by Löwdin's method, and our own script averages over energy, so counts and shares are approximate.", "A shell's centre is the mean energy of the middle 80% of its filled states, over all its element's atoms, and its marks are the means around their 10% and 90% points. Its count includes its share of the bonds, so a formally empty shell has one too.", "Energies are from the Fermi level, and states are counted down to −17 eV. A shell may have gaps between its marks, so its centre is a mean and needn't be a level. Weight in a distant band can pull a mark far out, and the centre too.", "Densities of states are of both spins, and are converged to about 5%, except beside narrow peaks and in dips. Those at the Fermi level are averaged over about 0.1 eV, so beside a steep edge they take in its tail.", "The rest of the states lies in shells that aren't named, such as most elements' outer s, or in no orbital, as between the atoms. Most metals' empty p shells aren't projected on, so their neighbours' counts and shares take in part of that weight."], "caution": "The crystal's structure or ground state is in some doubt; see the notes after the results.", "values": {"filled_shells": {"Nb 4d": {"electrons_per_atom": 4.3, "centre_eV": -2.08, "lower_mark_eV": -3.7, "upper_mark_eV": -0.5}, "V 3d": {"electrons_per_atom": 3.8, "centre_eV": -1.39, "lower_mark_eV": -3.1, "upper_mark_eV": -0.3}, "Mo 4d": {"electrons_per_atom": 5.4, "centre_eV": -2.07, "lower_mark_eV": -3.7, "upper_mark_eV": -0.6}}, "states_at_the_fermi_level_per_eV_per_atom": 0.92, "mean_states_per_eV_per_atom_in_ranges_from_the_fermi_level": {"−1.5 to 0 eV": 1.39, "−0.3 to 0 eV": 1.11, "0 to 0.3 eV": 0.8, "0 to 1.5 eV": 0.66}, "shares_at_the_fermi_level_percent": {"V 3d": 51, "Nb 4d": 19, "Mo 4d": 15, "the rest": 16}, "states_at_the_fermi_level_per_eV_per_atom_of_its_element": {"Nb 4d": 0.6, "V 3d": 1.09, "Mo 4d": 0.48}}, "structure": {"cell": {"a": 4.435, "c": 18.959}, "sites": [["Nb", "6c", 0, 0, 0.4267], ["V", "3a", 0, 0, 0], ["V", "6c", 0, 0, 0.146], ["Mo", "6c", 0, 0, 0.2838]], "relaxed_in": "r²SCAN", "starting_structure": "a calculated one from the Alexandria database"}, "ground_state": {"method": "r²SCAN", "program": "our DFT code", "energy_above_hull_meV_per_atom": 67, "magnetic_order": "antiferromagnetic", "kind_of_order_is_decided_in_this_method": false}, "notes_on_the_results": {"notes": ["Within 1.5 eV of the Fermi level the density of states, per eV and atom and averaged over about 0.1 eV, is highest (1.77) at −0.65 eV. It stays above half of that from −2.12 to +0.03 eV, which reaches beyond those 1.5 eV. Within 1.5 eV of the Fermi level it is lowest (0.50) at +0.75 eV.", "The remaining notes are on the crystal's structure and ground state.", "The magnetic order is undecided, since the lowest states are too close to rank with confidence. DFT often gives a metal weak moments that the real one lacks, so this one's may not be real.", "In its magnetic order, a distortion strains the crystal by up to 1.3%, which is averaged out in the structure that is given."]}, "run_times": {"this_property": ["Our DFT code, r²SCAN single point with density of states (14 atoms, 240 k-points, 1,485-point k-mesh for the density of states, spin-polarised): 90 s on 16 vCPUs (AMD EPYC)."]}}